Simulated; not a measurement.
{"formula": "Sb2O3", "space_group": "Pccn", "property": "point defect", "of": {"defect": "N on O's site", "site": ["O", "8e", 0.152, 0.0592, 0.8567]}, "method": {"name": "r²SCAN supercell at one k-point, searched from several starting structures in PBEsol, relaxed in VASP, given its energies by single points in our DFT code, corrected for its size, and set against HSE06's band edges", "program": "VASP 6.6.1 for the supercells' structures, with our DFT code for their energies, our DFT code for the band edges and the permittivity, and pydefect 0.10.1 for the correction", "known_error": "Twenty-four acceptors' levels were 0.26 eV from measured ones on average, and mostly too deep, and localised holes were up to 0.8 eV too deep; formation energies were 0.5 eV off for Schottky and Frenkel pairs, nearly all in halides, and a like calculation of neutral oxygen vacancies was 0.8 eV off. All those tests but the oxygen vacancies' had VASP's energies for the supercells, and not our DFT code's. The cells weren't relaxed again in our DFT code, which would usually change the energies only slightly."}, "notes": ["N₂ and O₂ are taken as no richer than at 1000 K and 1 bar, and all else is at 0 K.", "The remaining notes are on the crystal's structure and ground state.", "The gap in r²SCAN is typically 20 to 30% too narrow, by our tests."], "caution": "Some of these results are doubtful; see the notes after them.", "structure": {"cell": {"a": 5.029, "b": 12.519, "c": 5.438}, "sites": [["Sb", "8e", 0.0465, 0.1274, 0.1786], ["O", "4c", 0.25, 0.25, 0.0247], ["O", "8e", 0.152, 0.0592, 0.8567]], "relaxed_in": "r²SCAN", "starting_structure": "a measured one from the Crystallography Open Database"}, "values": {"host_band_gap_eV": 3.19, "stable_charges": [1, 0, -1], "transition_levels": [{"charges": "+1/0", "above_valence_band_eV": null, "below_conduction_band_eV": null}, {"charges": "0/-1", "above_valence_band_eV": null, "below_conduction_band_eV": null}], "formation_energy_with_fermi_level_at_valence_band_top_eV": {"+1": null, "0": 2.9, "-1": 3.6}, "formation_energy_with_fermi_level_in_mid_gap_eV": 2.01, "growth_for_these_energies": {"favours_the_defect": "most", "chemical_potentials_from_elements_at_0_K_eV": {"N": -1.03, "O": -2.34}, "in_equilibrium_with": ["N₂ gas at 1000 K and 1 bar", "elemental Sb"]}, "unpaired_electrons": {"+1": null, "0": 1, "-1": 0}}, "ground_state": {"method": "r²SCAN", "program": "our DFT code", "energy_above_hull_meV_per_atom": 0, "magnetic_order": "none"}, "notes_on_the_results": {"notes": ["Charges from +1 to −1 were calculated, in a supercell of 80 atoms whose images lie 10.9 Å apart. There, at one mean-value k-point, away from Γ, VASP relaxed eleven defect structures with PBEsol, and then, with r²SCAN, the best at each charge that the defect held. A relaxation stops, often at its first step in the second functional, once it is predicted to gain under 4 meV more in the first or 8 meV in the second, and that gain is counted. One that runs out of steps may have up to 50 meV left. The size correction (after Kumagai and Oba) uses a static permittivity taken as 13 to over 200 by axis. In our DFT code's perturbation theory with r²SCAN a polar vibration is too near zero in frequency to fix the permittivity, and that vibration is taken as real and very soft. Of two sites it is on the one that is lowest at a charge of −1, by 0.18 eV in PBEsol. Its other charges were started only there, and on another site its levels may differ.", "Aligned by the mean electrostatic potential, HSE06's valence-band top lies 0.38 eV below r²SCAN's, and its conduction-band bottom 0.20 eV above r²SCAN's, whose gap is 2.61 eV with the supercell's settings. These values leave out spin–orbit coupling, which hardly changes the ground state's gap. Unless it is said below, a deep level stays put while those edges move, so its depth changes by that edge's shift.", "The formation energies and levels are from single points in our DFT code with r²SCAN, at the same k-point, on the structures that VASP relaxed: the perfect cell's and the defect's at charges of +1, 0 and −1, and also as the trapped hole distorts it. The elements' energies are our DFT code's too, as the chemical potentials are. The structures, the spins, the orbitals that decide which states count and the relaxation that follows a capture are VASP's. So are r²SCAN's own gap and band edges above.", "At the level (0/−1) the hole is localised on and around one Sb (one with 1 N and 3 O neighbours). Its energy is taken from the orbital that it empties, in the distorted cell with that orbital filled, since r²SCAN would spread it out, and moves with the valence-band top from r²SCAN to HSE06. In our tests holes that spread this far over their neighbours came out 0.2 to 0.3 eV too deep in a cell of the usual size.", "At a charge of −1, it has 3 Sb at 2.02 to 2.12 Å, where O had 2 Sb at 1.99 to 2.02 Å. At a charge of +1, it has 3 Sb at 1.97 to 2.20 Å, where O had 2 Sb at 1.99 to 2.02 Å, and one O atom has moved 1.1 Å off its site. At a charge of 0 the defect has the localised hole. 28% of its orbital is on one Sb, with 26% on one N and 17% on one O nearby. The Sb's 3 bonds to O, of 2.01 to 2.33 Å, shorten by between 0.04 and 0.25 Å, and its bond to N, of 2.12 Å, hardly changes.", "The following capture's numbers are only for information, and aren't settled, since the carrier is loosely trapped, and in GaN such a one's emission came out 0.8 eV too low. At a charge of 0 the defect can capture an electron from the conduction-band bottom, which frees 2.49 eV. The atoms then move, by 4.6 amu^½ Å in mass-weighted distance, and give 0.92 eV to phonons, so the emission peaks at 1.56 eV. Of that relaxation, 0.33 eV is the correction for the cell's size, mostly for the ions' polarisation beyond it. The motion and its forces are only those within the cell. By the forces that set off that motion, the phonons' mean energy is 54 meV, and so the Huang–Rhys factor is 17. That makes the band 0.52 eV wide at half its height in the cold, and 0.59 eV at 300 K. The two states' parabolas cross 0.66 eV up, which is the classical barrier to capture without light. Any error in HSE06's gap passes into these energies.", "Whether the perfect crystal traps a hole as deeply isn't known.", "The charge 0 came out stable by no more than this method's error, so it may not be stable at all. Only the nearest neighbours are listed, so longer bonds may be left out. HSE06 often makes so wide a gap too narrow, by a few tenths of an eV or, in the widest, by over 2 eV, so levels may lie further from one edge or both than is given, and one just inside the true gap may be missed. The edges' error also passes into the formation energies of charged states, and of those with a shallow or localised carrier.", "Another form of this crystal is 2 meV per atom lower, so this one may be unstable to a distortion that this supercell can't hold.", "With two or more holes, this defect may have a lower structure than the search found, since the atoms around it can then bond or move in more ways than were tried. So the values that this is likeliest to change aren't given, and the others are for the structures that were found."]}, "run_times": {"this_property": ["Our DFT code, r²SCAN single point, 2 runs (20 atoms): 15 s (36 k-points) and 28 s (120 k-points) on 4 vCPUs (AMD EPYC).", "Our DFT code, HSE06 single point (20 atoms, 36 k-points): 77 s on 16 vCPUs (AMD EPYC).", "Our DFT code, r²SCAN single point with band energies (20 atoms, 64 k-points, bands at 4 k-points): 23 s on 4 vCPUs (AMD EPYC).", "Our DFT code, r²SCAN DFPT Γ-point phonons, permittivity and Born charges with their ground state (20 atoms, 48 k-points, further k-points of its own for the field's response): 67 s on 16 vCPUs (AMD EPYC).", "Our DFT code, r²SCAN DFPT Γ-point phonons with their ground state (20 atoms, 160 k-points): 1.9 min on 16 vCPUs (AMD EPYC).", "pydefect, finite-size charge corrections, 19 runs: 2 to 5 s each on 4 vCPUs, summing to 56 s.", "Our DFT code, r²SCAN single point, 5 runs (80 atoms, 1 k-point): from 35 s (charged cell) to 74 s (spin-polarised) on 4 vCPUs (Intel Xeon), summing to 4.3 min.", "Our DFT code, r²SCAN single point with band energies (20 atoms, 64 k-points, bands at 14 k-points): 68 s on 4 vCPUs (Intel Xeon).", "Its runs, timed or not, include those on the perfect crystal, and any on an element, but not those behind its hull of competing phases."]}}